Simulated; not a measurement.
{"formula": "HfVRhAl", "space_group": "F-43m", "property": "magnetic ordering temperature, exchange couplings and magnons", "method": {"name": "r²SCAN linear response, with a classical Monte Carlo", "program": "The DFT code and UppASD 6.0.2", "known_error": "On insulators it came within a fifth of the measured ordering temperature for 10 of 16 in our first test, but within a quarter for only 3 of 11 in a second, where it gave 0.5 to 5 times the measured one."}, "notes": ["The spins are turned slightly, with all the electrons free to relax, and the energy is mapped on E = −Σ J e·e over pairs of unit vectors, so a positive J favours parallel spins.", "The magnons are from linear spin-wave theory without anisotropy.", "The response is on a k-mesh of 432 points, with 52 empty bands and a smearing of 0.05 eV.", "The Curie–Weiss temperature is much rougher than an ordering temperature, and can have the wrong sign where couplings compete.", "A coupling's neighbours are the number of such pairs that an atom of its first site has, on average.", "With the same couplings, quantum spins S would have mean-field and Curie–Weiss temperatures (S + 1)/S times as large as these classical ones.", "The values leave out spin–orbit coupling.", "The remaining notes are on the crystal's structure and ground state.", "In an intermetallic compound, boride, carbide or silicide of a transition metal, the gap in r²SCAN can be too wide as well as too narrow.", "r²SCAN can choose the wrong magnetic order, or give one to a crystal that really has none."], "structure": {"cell": {"a": 6.327}, "sites": [["Hf", "4a", 0, 0, 0], ["V", "4c", 0.25, 0.25, 0.25], ["Rh", "4d", 0.75, 0.75, 0.75], ["Al", "4b", 0.5, 0.5, 0.5]], "relaxed_in": "r²SCAN", "starting_structure": "a calculated one from the Alexandria database"}, "values": {"curie_temperature_K": 699, "mean_field_temperature_K": 908, "curie_weiss_temperature_K": 908, "model_keeps_the_order": true, "magnon_bandwidth_meV": 259, "spin_wave_stiffness_meV_Å2": 499, "exchange_stiffness_pJ_per_m": 9.5, "mean_spins_with_what_they_induce_μB": {"V": 3.0}, "chief_couplings": [{"pair": "V–V", "distance_Å": 4.47, "neighbours": 12, "J_meV": 22.2}, {"pair": "V–V", "distance_Å": 6.33, "neighbours": 6, "J_meV": -9.0}, {"pair": "V–V", "distance_Å": 7.75, "neighbours": 24, "J_meV": 1.0}]}, "ground_state": {"method": "r²SCAN", "program": "dft", "energy_above_hull_meV_per_atom": 0, "magnetic_order": "ferromagnetic"}, "notes_on_the_results": {"notes": ["In this calculation it is an insulator. The moment on Hf (0.12 μB) counts as induced, and not as a spin.", "All of one atom's couplings add up to: V +235 meV. The model fades them out between 7 and 14 Å, and each sum is of the faded ones, though the chief couplings are given whole.", "In the model this order is stable against every small turn, so no spiral, canting or other order lies lower."]}, "run_times": {"this_property": ["r²SCAN single point (4 atoms, 6×6×6 k-mesh, spin-polarised, light settings): 4 s on 4 vCPUs (AMD EPYC).", "r²SCAN single point with exchange couplings (4 atoms, 432 k-points, spin-polarised): 33 s on 4 vCPUs (AMD EPYC).", "UppASD, classical Heisenberg Monte Carlo temperature scan with the model's ground state and spin waves (1 spin and 88 couplings per cell, supercells of some thousands of spins): 21 s on 16 vCPUs (AMD EPYC).", "Together these used 8.1 vCPU-minutes."]}}